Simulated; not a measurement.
{"formula": "TlSrYCl6", "space_group": "P-31c", "property": "relaxed structure and formation energy", "method": {"name": "r²SCAN+rVV10", "program": "our DFT code"}, "notes": ["A learned potential took the relaxation's first steps, and DFT finished it. No distortion of lower symmetry was looked for, except any that an order of spins or orbitals brings, so the crystal may be unstable against one.", "The values with spin–orbit coupling rest on a further run, with no atom moved. All the others leave it out. In our tests on six compounds, our DFT code and VASP differed by 0.01 eV per atom on average in the coupling's effect on the formation energy.", "The hull is built from a list of measured and predicted phases of these elements, in the same method. Most of those were relaxed by a learned potential and then loosely by DFT, which in a few left the potential's cell as it was.", "In our tests the cohesive energies of 22 transition metals missed by 0.4 eV per atom on average, and a compound carries its elements' errors in proportion.", "Without spin–orbit coupling, which lowers free atoms of Tl, Pb, Bi and Po, the cohesive energy is too high.", "Our list of phases has no other structure of this formula, so none was compared.", "The gap of a halide in r²SCAN+rVV10 is typically 25 to 35% too narrow, by our tests.", "With spin–orbit coupling a gap in r²SCAN+rVV10 is usually too narrow, so it needn't be nearer the real one than the gap without."], "structure": {"cell": {"a": 7.312, "c": 12.615}, "sites": [["Tl", "2b", 0, 0, 0], ["Sr", "2c", "1/3", "2/3", 0.25], ["Y", "2d", "2/3", "1/3", 0.25], ["Cl", "12i", 0.025, 0.3823, 0.6307]], "relaxed_in": "r²SCAN+rVV10", "before_relaxation": {"source": "a calculated one from the Alexandria database", "space_group": "P-31c", "cell": {"a": 7.373, "c": 13.484}, "sites": [["Tl", "2b", 0, 0, 0], ["Sr", "2c", "1/3", "2/3", 0.25], ["Y", "2d", "2/3", "1/3", 0.25], ["Cl", "12i", 0.0256, 0.381, 0.6377]]}}, "values": {"formation_energy_eV_per_atom": -2.414, "energy_above_hull_meV_per_atom": 61, "cohesive_energy_eV_per_atom": 4.25, "band_gap_eV": 4.62, "gap_is_direct": false, "least_direct_gap_eV": 4.75, "density_g_per_cm3": 3.38, "volume_Å3_per_atom": 32.45, "magnetic_order": "none", "formation_energy_with_spin_orbit_eV_per_atom": -2.393, "band_gap_with_spin_orbit_eV": 4.39, "least_direct_gap_with_spin_orbit_eV": 4.39, "dimensions_of_bonding": 3, "is_polar": false, "nearest_neighbours_Å": {"Y–Cl": 2.64, "Sr–Cl": 2.88, "Tl–Cl": 3.17}, "neighbours": {"Tl": "6 Cl at 3.17 Å [TlCl₆ octahedron, angles 85 to 95°]", "Sr": "6 Cl at 2.88 Å [SrCl₆ octahedron, angles 76 to 95°]", "Y": "6 Cl at 2.64 Å [YCl₆ octahedron, angles 85 to 94°]", "Cl": "1 Y at 2.64 Å, 1 Sr at 2.88 Å and 1 Tl at 3.17 Å"}, "lowest_mixture_of_other_formulas": [{"formula": "TlY2Cl7", "space_group": "P2_1/c", "share_of_atoms": 0.37, "formation_energy_eV_per_atom": -2.433, "structure_is_by_analogy": true}, {"formula": "SrCl2", "space_group": "Pnma", "share_of_atoms": 0.333, "formation_energy_eV_per_atom": -2.932, "structure_is_by_analogy": true}, {"formula": "Tl2YCl5", "space_group": "Pnma", "share_of_atoms": 0.296, "formation_energy_eV_per_atom": -2.012, "structure_is_from": "Alexandria"}], "energy_above_that_mixture_meV_per_atom": 61}, "notes_on_the_results": {"notes": ["Through its 6 Cl, Tl shares corners with 6 Sr and 6 Y. Through its 6 Cl, Sr shares edges with 3 Y, and corners with 6 Tl. Through its 6 Cl, Y shares edges with 3 Sr, and corners with 6 Tl.", "The formation energy is relative to hcp Tl, fcc Sr (ferromagnetic in r²SCAN+rVV10, unlike the real metal; the moments lower that metal by about 8 meV per Sr atom), hcp Y (ferromagnetic in r²SCAN+rVV10, unlike the real metal; the moments lower that metal by about 40 meV per Y atom) and Cl₂ molecules.", "The SrCl₂ in the mixture lies 9 meV per atom below a measured form, which is in space group Fm-3m (COD 1541509).", "No moments survive from a start with parallel spins.", "The band gap is indirect, from Γ to M. The least direct gap lies at Γ."], "on_the_method": {"known_error": "On compounds with a large volume per atom in our tests, it missed measured formation enthalpies by 0.06 eV per atom and volumes by 1.7% on average. Its competing phases and elements may have used any of our builds. Put on one zero, their energies agreed within 0.13 meV per atom in nine of ten, but about one magnetic run in fifty ended in another state."}}, "run_times": {"relaxation_and_ground_state": ["The learned potential PET-MAD, first guess at the structure, which DFT may not use (18 atoms): 14 s on 4 vCPUs (AMD EPYC).", "Our DFT code, r²SCAN+rVV10 single point (18 atoms, 32 k-points, spin-polarised): 12 s on 16 vCPUs (Intel Xeon).", "Our DFT code, r²SCAN+rVV10 single point (18 atoms, 12 k-points): 26 s on 4 vCPUs (Intel Xeon).", "Our DFT code, r²SCAN+rVV10 relaxation, 3 runs (18 atoms): from 4 s (32 k-points, 2 steps) to 18 s (32 k-points, 7 steps) on 16 vCPUs, summing to 31 s.", "Our DFT code, r²SCAN+rVV10 single point with band energies, 2 runs (18 atoms, 32 k-points): 7 s (bands at 9 k-points) and 12 s (bands at 25 k-points) on 16 vCPUs (Intel Xeon).", "Our DFT code, r²SCAN+rVV10+SOC single point with band energies, 2 runs (18 atoms, 12 k-points): 12 s (bands at 9 k-points) and 23 s (with a search for the band edges over many further k-points) on 16 vCPUs.", "Together these used 29 vCPU-minutes."]}}